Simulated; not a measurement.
{"formula": "In3AsTe3", "space_group": "Cm", "property": "lattice thermal conductivity", "of": {"temperature_K": 300}, "method": {"name": "the phonons' Boltzmann equation with three-phonon, four-phonon and isotope scattering, and wave-like tunnelling between branches, on forces from r²SCAN+rVV10", "program": "The DFT code, phono3py 4.13 and FourPhonon 1.3, with our own scripts for the force constants", "known_error": "In our test of r²SCAN near 300 K on 44 crystals that are bonded in three dimensions, it lay typically 13% above single crystals' measured values and 50% above polycrystals', and one in ten was off by a factor of 2."}, "notes": ["The crystal is taken as perfectly ordered, and any mixing of its elements on one kind of site, as in a solid solution, would usually lower the conductivity, and greatly if their masses differ widely.", "The conductivity is a mean over directions, for the perfect lattice as it is at 0 K, whether or not that survives to this temperature.", "The force constants were fitted to the forces in 206 randomly displaced supercells, without the long-range forces of Born charges, for which the crystal's gap in r²SCAN+rVV10 is too narrow.", "The strongest bonds set the cubic forces' share, which says little of a loosely held atom.", "The carriers' medians are weighted by the heat that each mode carries, and that of the free path needn't be the product of the other two. These medians follow whichever modes still carry the heat, so more scattering can raise them.", "The carriers' speed along a direction is only its part that way, and the figures that name no direction are of the mean.", "Branches are counted from the lowest at each wavevector.", "The phonons' mesh has 1,530 wavevectors, and a listed mode's share of the heat is that of all its equivalent wavevectors together. The modes nearest Γ also stand for the longer waves that the mesh misses, so their shares, and those of the lowest frequencies, depend on the mesh. The four-phonon rates are sampled at random, so the lifetime and share of a mode that is scattered mostly that way can be far off.", "Tunnelling between branches is in the conductivity, and is left out of the shares of the heat and of the medians.", "The grains' walls are taken to scatter every phonon. The values by axis within one grain have the bulk crystal's tunnelling.", "An element's sites are numbered in the order in which the structure lists them.", "Wavevectors q are in the reciprocal axes of the conventional cell.", "The values leave out spin–orbit coupling.", "The remaining notes are on the crystal's structure and ground state.", "The ground state's two gaps alone don't show whether spin–orbit coupling has inverted the bands."], "caution": "The crystal's structure or ground state is in some doubt; see the notes after the results.", "values": {"conductivity_W_per_m_K": 2.3, "conductivity_by_axis_W_per_m_K": {"a": 1.8, "b": 3.4, "c": 1.9}, "principal_conductivities_W_per_m_K": [1.6, 2.0, 3.4], "isotopically_pure_conductivity_W_per_m_K": 2.3, "conductivity_in_100_nm_grains_W_per_m_K": 1.7, "conductivity_by_axis_within_one_100_nm_grain_W_per_m_K": {"a": 1.2, "b": 2.6, "c": 1.3}, "frequency_below_which_heat_is_carried_in_100_nm_grains_cm-1": {"50%": 39, "90%": 64}, "percent_of_heat_by_the_lowest_three_branches_in_100_nm_grains": 53, "lattice_thermal_diffusivity_mm2_per_s": 1.9, "isochoric_heat_capacity_MJ_per_m3_K": 1.2, "heat_carriers": {"median_free_path_nm": 24, "median_speed_km_per_s": 1.3, "median_lifetime_ps": 20, "percent_of_heat_capacity_that_carries_half_the_heat": 3.4}, "heat_carriers_along_the_best_direction": {"median_speed_km_per_s": 1.1, "median_lifetime_ps": 16, "percent_of_heat_capacity_that_carries_half_the_heat": 3.3}, "heat_carriers_along_the_worst_direction": {"median_speed_km_per_s": 0.84, "median_lifetime_ps": 24, "percent_of_heat_capacity_that_carries_half_the_heat": 1.0}, "frequency_below_which_heat_is_carried_cm-1": {"50%": 35, "90%": 60}, "percent_of_heat_by_frequency_cm-1": {"0 to 10": 7, "10 to 20": 17, "20 to 30": 15, "30 to 40": 24, "40 to 50": 18, "50 to 60": 10, "60 to 70": 4, "70 to 80": 1, "over 80": 5}, "percent_of_heat_by_branch": {"1": 21, "2": 27, "3": 12, "4": 10, "5": 7, "6": 7, "7 to 21": 15}, "modes_that_carry_the_most_heat": [{"branch": 3, "at": "q = (1/5, 0, 0)", "equivalent_wavevectors": 2, "frequency_cm-1": 16, "speed_km_per_s": 3.3, "lifetime_ps": 65, "percent_of_heat": 1.4}, {"branch": 2, "at": "q = (0, 1/17, 0)", "equivalent_wavevectors": 2, "frequency_cm-1": 9, "speed_km_per_s": 1.9, "lifetime_ps": 160, "percent_of_heat": 1.1}, {"branch": 2, "at": "q = (1/5, 1/17, 0)", "equivalent_wavevectors": 4, "frequency_cm-1": 14, "speed_km_per_s": 2.0, "lifetime_ps": 78, "percent_of_heat": 1.1}, {"branch": 2, "at": "q = (1/5, 0, 0)", "equivalent_wavevectors": 2, "frequency_cm-1": 7, "speed_km_per_s": 1.6, "lifetime_ps": 220, "percent_of_heat": 1.0}, {"branch": 2, "at": "q = (0, 1/17, 1/9)", "equivalent_wavevectors": 4, "frequency_cm-1": 13, "speed_km_per_s": 2.0, "lifetime_ps": 71, "percent_of_heat": 1.0}, {"branch": 3, "at": "q = (0, 0, 1/9)", "equivalent_wavevectors": 2, "frequency_cm-1": 16, "speed_km_per_s": 3.2, "lifetime_ps": 47, "percent_of_heat": 1.0}, {"branch": 1, "at": "q = (0, 1/17, 1/9)", "equivalent_wavevectors": 4, "frequency_cm-1": 10, "speed_km_per_s": 1.4, "lifetime_ps": 140, "percent_of_heat": 0.9}, {"branch": 1, "at": "q = (1/5, 1/17, 0)", "equivalent_wavevectors": 4, "frequency_cm-1": 10, "speed_km_per_s": 1.9, "lifetime_ps": 84, "percent_of_heat": 0.9}], "heat_capacity_weighted_anharmonic_linewidth_percent_of_frequency": 1.7, "cubic_forces_at_classical_thermal_displacements_percent_of_harmonic": 20, "four_phonon_percent_of_heat_carrying_phonons_scattering": 26, "tunnelling_percent_of_conductivity": 2}, "structure": {"cell": {"a": 14.467, "b": 4.343, "c": 7.574, "beta": 99.51}, "sites": [["In", "2a", 0, 0, 0], ["In", "2a", 0.2426, 0, 0.774], ["In", "2a", 0.4942, 0, 0.5207], ["As", "2a", 0.4293, 0, 0.8245], ["Te", "2a", 0.1902, 0, 0.1027], ["Te", "2a", 0.6894, 0, 0.5347], ["Te", "2a", 0.9116, 0, 0.3126]], "relaxed_in": "r²SCAN+rVV10", "starting_structure": "a calculated one, made by putting other elements into a structure from the Materials Project or the Crystallography Open Database and relaxing it with the learned potential PET-OMat"}, "ground_state": {"method": "r²SCAN+rVV10", "program": "dft", "energy_above_hull_meV_per_atom": 9, "magnetic_order": "none"}, "notes_on_the_results": {"notes": ["The direction of the lowest principal value lies 34° from the normal to b and c.", "The conductivity would be 50% higher without four-phonon scattering, and 3% lower in the relaxation-time approximation.", "Our own correction for the longest sound waves, which phono3py's mesh samples poorly, gives 7% of the conductivity.", "By the fitted force constants, the lowest optical mode at Γ is 23 cm⁻¹, moving the atoms mostly along b, with 73% of its kinetic energy on Te (70% on Te1) and 19% on In (16% on In1); and the lowest mode of the waves that double the cell, at the zone-boundary point q = (1, 0, 0), is 20 cm⁻¹, moving the atoms mostly along b, with 68% of its kinetic energy on Te (58% on Te1) and 24% on In (16% on In1). Under 40 cm⁻¹ the fit can be off by tens of cm⁻¹, and can hide a weak instability.", "A separate calculation of its harmonic spectrum, by frozen waves, found no imaginary mode at its own wavevectors.", "The remaining notes are on the crystal's structure and ground state.", "In r²SCAN+rVV10, a gap as narrow as this crystal's is often half the real one, or less."]}, "run_times": {"this_property": ["Drawing of randomly displaced supercells: 2 s on 4 vCPUs (AMD EPYC).", "r²SCAN+rVV10 single point, 210 runs: from 12 s (21 atoms, 3×3×3 k-mesh) to 71 s (35 atoms, 32 k-points) on 16 vCPUs (AMD EPYC), summing to 91 min.", "phono3py and FourPhonon, phonon Boltzmann transport with three-phonon scattering and randomly sampled four-phonon processes, after a fit of force constants to given forces (7 atoms, 1,530 three-phonon q-points): 6.3 min on 16 vCPUs (Intel Xeon).", "Together these used 26 vCPU-hours."]}}